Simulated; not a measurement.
{"molecule": "Me2CO", "what": "How acetone ionises, takes up an electron and breaks into ions, in the gas", "formula": "C3H6O", "smiles": "CC(C)=O", "about": "Each species is calculated as one molecule in vacuum, in its lowest form found. Molecules are chosen to fill series, and some have never been made.", "series": ["The ions of aldehydes and ketones, in the gas", "Ions by the loss of CH3 from aldehydes and ketones, in the gas", "Ions by the loss of H from aldehydes and ketones, in the gas"], "method": {"program": "PySCF 2.15.1, with density fitting. Our own code converges most of its orbitals, by direct minimisation, moves the atoms, and does some of its sums in a faster order.", "structures": "Relaxed in ωB97X-D3(BJ) and def2-TZVP (def2-SVP on C and H past 12 atoms), with core potentials beyond Kr, and with diffuse s and p functions for an anion. Differences of its forces gave the harmonic vibrations. Hirshfeld's charges and spins rest on spherical, spin-restricted Hartree–Fock atoms in their ground configurations, with fractional fillings.", "search": "A neutral's shapes, conformers and spins were searched with the learned potential OrbMol-v2, and then with DFT. Each ion was relaxed in its likely spins, first in def2-SVP, from the neutral's structure, from forms that the potential proposed and, with up to 8 atoms, from stretched and bent ones. It's the lowest form that any start reached, even if its bonds changed. Other isomers weren't searched for, and may lie lower.", "energies": "Differences of single points on those structures, with all electrons and scalar relativity (X2C), in x2c-TZVPPall with diffuse s, p and d functions (on H, x2c-TZVPall with a diffuse s). Each electronic state is the lowest found in ωB97X-D3(BJ), and the other methods start from it. Open shells are unrestricted, and so is a singlet where that was found to lower it. The main method is ωB97M-V, whose VV10 term is added after convergence, and B2GP-PLYP is a double hybrid. Each species has the spin that is lowest in ωB97M-V, unless all three other functionals put another lower. PBE0, and r²SCAN more so, tend to spread a hole or an extra electron too widely, which makes such ions too stable. An anion counts only if it holds its electron, in ωB97M-V and at its own structure, since the energy of one that doesn't depends on the basis.", "CCSD(T)": "On BHandHLYP's determinant of the same state, in x2c-QZVPPall with diffuse s to f functions (on H, x2c-TZVPPall with diffuse s and p). The empty orbitals are cut to the natural ones with fillings over about 10⁻⁴, and MP2 adds the rest. The valence is correlated, with the outer core of groups 1 to 12 and the filled d shell of groups 13 and 14. It isn't extrapolated to a complete basis.", "shared_terms": "Every method's value includes the same spin–orbit shift, from two-component X2C with Boettger's screening, in a split-valence basis, with 30% exact and 70% non-collinear Slater exchange, whose spin part is scaled where a transition metal's spin would otherwise change. In tests that scaling itself lowered a state by up to 0.14 eV (2% of an ionisation energy), and which states had it isn't recorded. The shift can also miss much of a degenerate level's lowering, which matters most in small radicals of heavy metals. Adiabatic values and thresholds are for 0 K, with the same unscaled zero-point energies. Vertical ones have none. An affinity is positive where the anion lies below the neutral.", "neutrals_whose_search_was_refined_in_PBE0-D3(BJ)_in_dft": ["Me2CO", "CH3"]}, "checks_against_measurements": ["On 58 measured vertical ionisation energies of main-group molecules (all closed-shell, and mostly halides, hydrides and organics), ωB97M-V is off by a mean of 0.14 eV (1.3%), which passes the limit of 3% that was set beforehand, as do its trends. Its mean signed error is -0.7%, and its largest is 0.64 eV. Its differences between related molecules are 8% off, and 123 of the 123 that are clearly not zero have the right sign. The other methods' mean errors are PBE0-D3(BJ) 2.6% on 58, r²SCAN-D4 3.9% on 58, B2GP-PLYP-D3(BJ) 1.5% on 58, CCSD(T) 0.8% on 57.", "On 34 measured adiabatic ionisation energies of main-group molecules (mostly small hydrides, halides and alkyls, and none of Ga, In, Sn or Zn), ωB97M-V is off by a mean of 0.16 eV (1.6%), which passes the limit of 3% that was set beforehand, as do its trends. Its mean signed error is -1.5%, and its largest is 0.49 eV. Its differences between related molecules are 6% off, and 62 of the 63 that are clearly not zero have the right sign. The other methods' mean errors are PBE0-D3(BJ) 2.0% on 52, r²SCAN-D4 2.6% on 52, B2GP-PLYP-D3(BJ) 1.4% on 52, CCSD(T) 0.7% on 52. Cases that ωB97M-V was probably fitted to don't count for it.", "On 16 measured thresholds of dissociative ionisation (of halomethanes, three hydrides and three carbonyls), ωB97M-V is off by a mean of 0.25 eV (2.1%), which passes the limit of 3% that was set beforehand, as do its trends. Its mean signed error is -2.1%, and its largest is 0.86 eV. Its differences between related molecules are 8% off, and 20 of the 21 that are clearly not zero have the right sign. The other methods' mean errors are PBE0-D3(BJ) 0.8% on 16, r²SCAN-D4 2.1% on 16, B2GP-PLYP-D3(BJ) 4.0% on 16, CCSD(T) 1.0% on 14.", "Vertical affinities and the other thresholds have no check of their own."], "check_of_the_search": "120 of these molecules, of up to 25 atoms, were drawn at random and calculated again from other starts, with twice the search. Of 63 main-group ones, 59 kept their ionisation energies and adiabatic affinity within 0.05 eV (about 0.5% of an ionisation energy), and in 1 a value changed by over 0.2 eV or only one search found the ion. Of 57 with a transition metal, 54 kept their ionisation energies and adiabatic affinity within 0.05 eV (about 0.5% of an ionisation energy), and in none a value changed by over 0.2 eV or only one search found the ion.", "check_in_a_second_code": "Psi4 1.11 repeated ωB97M-V's single points for 56 small molecules drawn at random, from its own first guess and with no search for the electronic state. Of 99 adiabatic ionisation energies and affinities, 88 agree within 0.02 eV (about 0.2% of an ionisation energy, or 1% of an affinity), and 9 differ by over 0.1 eV. In 8 of those Psi4's total energies are the higher, as they would be if it stopped in a higher state. The median difference is 0.3 meV. ", "ionisation": {"vertical_ionisation_energy": {"eV": {"ωB97M-V": 9.67, "PBE0-D3(BJ)": 9.55, "r²SCAN-D4": 9.43, "B2GP-PLYP-D3(BJ)": 9.77, "CCSD(T)": 9.81}, "agreement": "They agree on its sign, and span 0.38 eV (4% of ωB97M-V's).", "of_which_eV": {"spin–orbit": 0.0}}, "adiabatic_ionisation_energy": {"eV": {"ωB97M-V": 9.54, "PBE0-D3(BJ)": 9.42, "r²SCAN-D4": 9.3, "B2GP-PLYP-D3(BJ)": 9.63, "CCSD(T)": 9.68}, "agreement": "They agree on its sign, and span 0.38 eV (4% of ωB97M-V's).", "of_which_eV": {"zero-point": -0.05, "spin–orbit": 0.0}}, "the_ion's_relaxation_from_the_neutral's_structure_in_ωB97M-V_eV": -0.08, "the_orbital_that_is_emptied_in_ωB97M-V": {"percent_on": {"O 2p": 71, "C 2p": 22}, "rms_radius_Å": 1.4, "without_that_electron_it_is_a": "doublet"}}, "attachment": {"notes": ["At the neutral's structure, Me2CO⁻ isn't bound in these calculations, so no vertical affinity is given.", "No form of Me2CO⁻ was found that holds its electron and lies less than 1 eV above Me2CO, in ωB97X-D3(BJ) and without zero-point energy.", "With its dipole of 3.1 D in ωB97M-V, the neutral may hold an electron very weakly at its own structure, farther out than these bases reach."]}, "breaking": {"a_threshold_is": "The least energy that an electron has to bring, for two parts at rest in their lowest forms. An ion can appear later than that, since no barrier or rate of breaking is calculated, and attachment happens only at the molecule's resonances, which aren't calculated either. A negative threshold means that the step gives out energy. To break a bond into neutrals or an ion pair, an electron usually has to excite the molecule first, which can take several eV more than the energy given. Only the breaks that are listed were calculated, and another, such as one within a ligand or the loss of H2 or HX, may need less.", "breaks": [{"parts": [{"species": "CH3CO", "name": "acetyl radical", "spins": {"CH3CO": "doublet", "CH3CO⁺": "singlet", "CH3CO⁻": "singlet"}, "in_ωB97M-V_eV": {"adiabatic ionisation energy": 6.91, "adiabatic electron affinity": 0.39}}, {"species": "CH3", "name": "methyl radical", "spins": {"CH3": "doublet", "CH3⁺": "singlet", "CH3⁻": "singlet"}, "in_ωB97M-V_eV": {"adiabatic ionisation energy": 9.74, "adiabatic electron affinity": 0.05}}], "thresholds": [{"bond dissociation energy at 0 K": "Me2CO → CH3CO + CH3", "eV": {"ωB97M-V": 3.59, "PBE0-D3(BJ)": 3.52, "r²SCAN-D4": 3.3, "B2GP-PLYP-D3(BJ)": 3.47, "CCSD(T)": 3.56}, "agreement": "They agree on its sign, and span 0.29 eV (8% of ωB97M-V's).", "of_which_eV": {"zero-point": -0.29, "spin–orbit": 0.0}}, {"dissociative ionisation": "e⁻ + Me2CO → CH3CO⁺ + CH3 + 2 e⁻", "eV": {"ωB97M-V": 10.5, "PBE0-D3(BJ)": 10.57, "r²SCAN-D4": 10.36, "B2GP-PLYP-D3(BJ)": 10.39, "CCSD(T)": 10.49}, "agreement": "They agree on its sign, and span 0.21 eV (2% of ωB97M-V's).", "of_which_eV": {"zero-point": -0.25, "spin–orbit": 0.0}, "dissociation_energy_of_Me2CO⁺_into_these_in_ωB97M-V_eV": 0.96}, {"dissociative ionisation": "e⁻ + Me2CO → CH3CO + CH3⁺ + 2 e⁻", "eV": {"ωB97M-V": 13.33, "PBE0-D3(BJ)": 13.51, "r²SCAN-D4": 13.45, "B2GP-PLYP-D3(BJ)": 13.24, "CCSD(T)": 13.37}, "agreement": "They agree on its sign, and span 0.27 eV (2% of ωB97M-V's).", "of_which_eV": {"zero-point": -0.25, "spin–orbit": 0.0}, "dissociation_energy_of_Me2CO⁺_into_these_in_ωB97M-V_eV": 3.79}, {"dissociative attachment": "e⁻ + Me2CO → CH3CO⁻ + CH3", "eV": {"ωB97M-V": 3.2, "PBE0-D3(BJ)": 3.27, "r²SCAN-D4": 3.03, "B2GP-PLYP-D3(BJ)": 3.17, "CCSD(T)": 3.13}, "agreement": "They agree on its sign, and span 0.24 eV (8% of ωB97M-V's).", "of_which_eV": {"zero-point": -0.36, "spin–orbit": 0.0}}, {"dissociative attachment": "e⁻ + Me2CO → CH3CO + CH3⁻", "eV": {"ωB97M-V": 3.54, "PBE0-D3(BJ)": 3.6, "r²SCAN-D4": 3.43, "B2GP-PLYP-D3(BJ)": 3.52, "CCSD(T)": 3.51}, "agreement": "They agree on its sign, and span 0.17 eV (5% of ωB97M-V's).", "of_which_eV": {"zero-point": -0.32, "spin–orbit": 0.0}}, {"ion pair": "e⁻ + Me2CO → CH3CO⁺ + CH3⁻ + e⁻", "eV": {"ωB97M-V": 10.45, "PBE0-D3(BJ)": 10.65, "r²SCAN-D4": 10.49, "B2GP-PLYP-D3(BJ)": 10.44, "CCSD(T)": 10.44}, "agreement": "They agree on its sign, and span 0.21 eV (2% of ωB97M-V's).", "of_which_eV": {"zero-point": -0.28, "spin–orbit": 0.0}}]}, {"parts": [{"species": "CH3C(O)CH2", "spins": {"CH3C(O)CH2": "doublet", "CH3C(O)CH2⁺": "singlet", "CH3C(O)CH2⁻": "singlet"}, "in_ωB97M-V_eV": {"adiabatic ionisation energy, to CH3C(O)CH2⁺ (rearranged)": 6.73, "adiabatic electron affinity": 1.69}, "notes": ["CH3C(O)CH2⁺ has 1 stretched or broken C–C bond (2.46 Å) and 1 new C–C contact at a bonding distance (1.55 Å).", "In the search's def2-SVP, the lowest form with the neutral's bonds is a triplet 2.8 eV higher, which may not be a minimum."]}, {"species": "H", "name": "hydrogen atom", "spins": {"H": "doublet", "H⁺": "singlet", "H⁻": "singlet"}, "in_ωB97M-V_eV": {"adiabatic ionisation energy": 13.45, "adiabatic electron affinity": 0.76}}], "thresholds": [{"bond dissociation energy at 0 K": "Me2CO → CH3C(O)CH2 + H", "eV": {"ωB97M-V": 4.08, "PBE0-D3(BJ)": 3.94, "r²SCAN-D4": 3.86, "B2GP-PLYP-D3(BJ)": 4.04, "CCSD(T)": 4.11}, "agreement": "They agree on its sign, and span 0.25 eV (6% of ωB97M-V's).", "of_which_eV": {"zero-point": -0.36, "spin–orbit": 0.0}}, {"dissociative ionisation": "e⁻ + Me2CO → CH3C(O)CH2⁺ (rearranged) + H + 2 e⁻", "eV": {"ωB97M-V": 10.81, "PBE0-D3(BJ)": 10.82, "r²SCAN-D4": 10.82, "B2GP-PLYP-D3(BJ)": 10.72, "CCSD(T)": 10.84}, "agreement": "They agree on its sign, and span 0.12 eV (1% of ωB97M-V's).", "of_which_eV": {"zero-point": -0.27, "spin–orbit": 0.0}, "dissociation_energy_of_Me2CO⁺_into_these_in_ωB97M-V_eV": 1.27}, {"dissociative ionisation": "e⁻ + Me2CO → CH3C(O)CH2 + H⁺ + 2 e⁻", "eV": {"ωB97M-V": 17.54, "PBE0-D3(BJ)": 17.58, "r²SCAN-D4": 17.47, "B2GP-PLYP-D3(BJ)": 17.62, "CCSD(T)": 17.71}, "agreement": "They agree on its sign, and span 0.24 eV (1% of ωB97M-V's).", "of_which_eV": {"zero-point": -0.36, "spin–orbit": 0.0}, "dissociation_energy_of_Me2CO⁺_into_these_in_ωB97M-V_eV": 8.0}, {"dissociative attachment": "e⁻ + Me2CO → CH3C(O)CH2⁻ + H", "eV": {"ωB97M-V": 2.4, "PBE0-D3(BJ)": 2.33, "r²SCAN-D4": 2.28, "B2GP-PLYP-D3(BJ)": 2.34, "CCSD(T)": 2.38}, "agreement": "They agree on its sign, and span 0.12 eV (5% of ωB97M-V's).", "of_which_eV": {"zero-point": -0.37, "spin–orbit": 0.0}}, {"dissociative attachment": "e⁻ + Me2CO → CH3C(O)CH2 + H⁻", "eV": {"ωB97M-V": 3.32, "PBE0-D3(BJ)": 3.35, "r²SCAN-D4": 3.19, "B2GP-PLYP-D3(BJ)": 3.53, "CCSD(T)": 3.38}, "agreement": "They agree on its sign, and span 0.34 eV (10% of ωB97M-V's).", "of_which_eV": {"zero-point": -0.36, "spin–orbit": 0.0}}, {"ion pair": "e⁻ + Me2CO → CH3C(O)CH2⁺ (rearranged) + H⁻ + e⁻", "eV": {"ωB97M-V": 10.05, "PBE0-D3(BJ)": 10.24, "r²SCAN-D4": 10.15, "B2GP-PLYP-D3(BJ)": 10.21, "CCSD(T)": 10.11}, "agreement": "They agree on its sign, and span 0.19 eV (2% of ωB97M-V's).", "of_which_eV": {"zero-point": -0.27, "spin–orbit": 0.0}}]}], "notes": ["In ωB97M-V the lowest dissociative ionisation here is e⁻ + Me2CO → CH3CO⁺ + CH3 + 2 e⁻, at 10.50 eV. It's the lowest in the other methods too.", "In ωB97M-V the lowest dissociative attachment here is e⁻ + Me2CO → CH3C(O)CH2⁻ + H, at 2.40 eV. It's the lowest in the other methods too."]}, "structures": [{"species": "Me2CO", "spin": "singlet", "in_ωB97X-D3(BJ)": {"parts": [{"part": "CH3", "count": 2, "distances_Å": {"C–H": [1.089, 1.094, 1.094]}, "Hirshfeld_charge_e": 0.06}, {"part": "C", "count": 1, "distances_Å": {"C–C": [1.513, 1.514]}, "Hirshfeld_charge_e": 0.13}, {"part": "O", "count": 1, "distances_Å": {"C–O": 1.208}, "Hirshfeld_charge_e": -0.25}], "zero_point_energy_eV": 2.291, "atoms_Å": "C 0.000 0.000 0.000; C -1.206 -0.866 0.292; C -2.560 -0.214 0.112; O -1.095 -2.015 0.649; H -0.056 0.393 -1.019; H 0.010 0.860 0.676; H 0.914 -0.579 0.126; H -2.633 0.680 0.739; H -3.350 -0.917 0.374; H -2.681 0.110 -0.926"}}, {"species": "Me2CO⁺", "spin": "doublet", "⟨S²⟩_in_ωB97M-V": 0.76, "starts_relaxed": {"by the learned potential": 30, "by DFT": 2}, "in_ωB97X-D3(BJ)": {"parts": [{"part": "CH3", "count": 2, "distances_Å": {"C–H": [1.087, 1.092, 1.095]}, "Hirshfeld_charge_e": 0.32, "Hirshfeld_spin": 0.12}, {"part": "C", "count": 1, "distances_Å": {"C–C": [1.517, 1.517]}, "Hirshfeld_charge_e": 0.25, "Hirshfeld_spin": 0.06}, {"part": "O", "count": 1, "distances_Å": {"C–O": 1.204}, "Hirshfeld_charge_e": 0.12, "Hirshfeld_spin": 0.71}], "zero_point_energy_eV": 2.24, "atoms_Å": "C 0.000 0.000 0.000; C -1.254 -0.814 0.255; C -2.636 -0.218 0.062; O -1.152 -1.958 0.619; H -0.136 0.508 -0.957; H 0.036 0.743 0.804; H 0.887 -0.628 0.010; H -2.635 0.760 0.550; H -3.408 -0.874 0.457; H -2.749 -0.084 -1.019"}}], "run_times": ["ωB97X-D3(BJ) relaxations of a neutral species, with its vibrations, and its single points in four functionals and with spin–orbit coupling, and its ions at that structure, its Hartree–Fock orbitals and its dipole in small fields, in PySCF, 5 runs (1 to 10 atoms): 6 to 437 s each on 4 vCPUs (AMD EPYC).", "CCSD(T) in a quadruple-zeta basis, in PySCF, 5 runs (9 to 10 atoms): 33 to 476 s each on 8 vCPUs (AMD EPYC).", "search over the ions' shapes, conformers and spins, with the learned potential OrbMol-v2, 4 runs (4 to 10 atoms): 24 to 61 s each on 4 vCPUs (AMD EPYC).", "ωB97X-D3(BJ) relaxations of a cation, with its vibrations, and its single points in four functionals and with spin–orbit coupling, in PySCF, 5 runs (1 to 10 atoms): 4 to 413 s each on 4 vCPUs (AMD EPYC, Intel Xeon).", "ωB97X-D3(BJ) relaxations of an anion, in PySCF (10 atoms): 91 s on 4 vCPUs (AMD EPYC).", "search over shapes, conformers and spins, with the learned potential OrbMol-v2, 2 runs (6 to 9 atoms): 14 to 21 s each on 4 vCPUs (AMD EPYC).", "CCSD(T) in a quadruple-zeta basis, in PySCF, 9 runs (1 to 6 atoms): 4 to 85 s each on 4 vCPUs (AMD EPYC).", "ωB97X-D3(BJ) relaxations of an anion, with its vibrations, and its single points in four functionals and with spin–orbit coupling, in PySCF, 4 runs (1 to 9 atoms): 4 to 291 s each on 4 vCPUs (AMD EPYC, Intel Xeon)."]}